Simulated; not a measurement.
{"formula": "Sc5Ru4Ir", "space_group": "P4/mmm", "property": "electric field gradients and quadrupole couplings", "method": {"name": "r²SCAN", "program": "dft", "known_error": "These runs use's own PAW data, which differ from the ground state's."}, "notes": ["The gradients are for atoms at rest. Vzz is the tensor's principal value of largest size. A coupling is the size of eQVzz/h, for the isotope's tabulated quadrupole moment Q (Stone, IAEA, INDC(NDS)-0833, 2021). A site's number counts its element's sites in the structure's order.", "Spin–orbit coupling is left out, which can move the gradients at and beside Ir. In our tests it moved some heavy elements' by next to nothing, and Bi's in Bi₂Se₃ by over half."], "caution": "Some of these results are doubtful; see the notes after them.", "values": {"sites": {"Sc1": {"Vzz_1e21_V_per_m2": 0.08, "asymmetry": 0.0, "isotope": "45Sc", "quadrupole_coupling_size_MHz": 0.418, "highest_NQR_line_MHz": 0.09}, "Sc2": {"Vzz_1e21_V_per_m2": 0.12, "asymmetry": 0.0, "isotope": "45Sc", "quadrupole_coupling_size_MHz": 0.642, "highest_NQR_line_MHz": 0.138}, "Sc3": {"Vzz_1e21_V_per_m2": -0.17, "asymmetry": 0.0, "isotope": "45Sc", "quadrupole_coupling_size_MHz": 0.927, "highest_NQR_line_MHz": 0.199}, "Ru1": {"Vzz_1e21_V_per_m2": -0.71, "asymmetry": 0.0, "isotope": "101Ru", "quadrupole_coupling_size_MHz": 7.88, "highest_NQR_line_MHz": 2.36}, "Ru2": {"Vzz_1e21_V_per_m2": null}, "Ir": {"Vzz_1e21_V_per_m2": -1.96, "asymmetry": 0.0, "Vzz_axis": "along c", "isotope": "191Ir", "quadrupole_coupling_size_MHz": 38.7, "highest_NQR_line_MHz": 19.3}}}, "structure": {"cell": {"a": 3.194, "c": 15.986}, "sites": [["Sc", "1a", 0, 0, 0], ["Sc", "2g", 0, 0, 0.1993], ["Sc", "2g", 0, 0, 0.3979], ["Ru", "2h", 0.5, 0.5, 0.1002], ["Ru", "2h", 0.5, 0.5, 0.3], ["Ir", "1d", 0.5, 0.5, 0.5]], "relaxed_in": "r²SCAN", "starting_structure": "a calculated one from the Alexandria database"}, "ground_state": {"method": "r²SCAN", "program": "dft", "energy_above_hull_meV_per_atom": 10, "magnetic_order": "none"}, "notes_on_the_results": {"notes": ["In 10²¹ V/m², Vzz comes out as +0.83 (asymmetry 0.00) at Ru2. That isn't given as a value, since it changes much with the k-points.", "At Ir, a coarser mesh of k-points changes the gradient by 12%.", "By Löwdin's projections in the DFT code, Ir's d orbitals hold 8.14 electrons, and dxy + dx²−y² − (dxz + dyz)/2 − dz² is −0.03, with z along the axis of Vzz. These counts move charge from anions to cations, so they compare only between sites with like neighbours, and to about 0.03 electron. A positive imbalance makes Vzz more positive, but uneven p orbitals, which aren't counted, often outweigh it.", "The gradient at Ir is less sure than the known error says.", "At Sc1, Sc2, Sc3 and Ru1, a coarser mesh of k-points may change the gradient by up to a quarter, or by 0.04 × 10²¹ V/m² where it is small."]}, "run_times": {"this_property": ["r²SCAN single point with electric field gradients (10 atoms, 2,592 k-points): 2.7 min on 4 vCPUs (Intel Xeon).", "r²SCAN single point with electric field gradients on a coarser k-mesh as a check (10 atoms, 1,176 k-points): 74 s on 4 vCPUs (Intel Xeon).", "r²SCAN single point (10 atoms, 512 k-points): 12 s on 4 vCPUs (AMD EPYC).", "Together these used 16 vCPU-minutes."]}}